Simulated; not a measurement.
{"formula": "Nb3Pd", "space_group": "Cmmm", "property": "plasma frequency and Fermi velocity", "method": {"name": "r²SCAN", "program": "Our DFT code and BoltzTraP2 26.3.1", "known_error": "In our tests on 28 metals, its plasma frequencies missed the measured ones by 13% in the median and were mostly too high, most of all in the magnets Fe and FeSn, at 1.7 and 2.6 times the measured."}, "notes": ["BoltzTraP2 interpolated the bands from 500 irreducible k-points. The sums over the Fermi surface are at 300 K, without spin–orbit coupling. The plasma frequency is Drude's, unscreened. All electrons are taken to have one mean free path λ, which isn't calculated. Correlations that make electrons heavier are left out."], "values": {"plasma_frequency_eV": 5.93, "rms_fermi_velocity_1e5_m_per_s": 5.37, "resistivity_times_mean_free_path_1e-16_ohm_m2": 8.18, "lowest_plasma_frequency_eV": 4.66, "highest_plasma_frequency_eV": 7.08, "resistivity_times_mean_free_path_along_best_axis_1e-16_ohm_m2": 5.62, "resistivity_times_mean_free_path_along_worst_axis_1e-16_ohm_m2": 13.8}, "structure": {"cell": {"a": 3.423, "b": 4.411, "c": 9.057}, "sites": [["Nb", "2a", 0, 0, 0], ["Nb", "4l", 0, 0.5, 0.2601], ["Pd", "2d", 0, 0, 0.5]], "relaxed_in": "r²SCAN", "starting_structure": "a calculated one from the Materials Project"}, "ground_state": {"method": "r²SCAN", "program": "our DFT code", "energy_above_hull_meV_per_atom": 16, "magnetic_order": "none"}, "notes_on_the_results": {"notes": ["The plasma frequency is 7.08 eV along a, 5.79 along b and 4.66 along c, with a root mean square of 5.93. On their own k-mesh, these sums have 0.80 states per eV and atom at the Fermi level.", "The resistivity times λ is 5.62 × 10⁻¹⁶ Ω m² along a, 8.55 along b and 13.8 along c, with a harmonic mean of 8.18.", "The remaining notes are on the crystal's structure and ground state.", "An estimate puts this formula's other structure higher. It rests on a stored DFT result in VASP's r²SCAN, shifted by a fit to the scale of our DFT code's r²SCAN. Only the shift depends on a structure that a learned potential relaxed."]}, "run_times": {"this_property": ["Our DFT code, r²SCAN single point with band energies, 3 runs (4 atoms, 768 k-points): from 13 s (bands at 226 k-points) to 18 s (bands at 500 k-points) on 4 vCPUs (AMD EPYC), summing to 46 s.", "BoltzTraP2, band interpolation and Boltzmann transport, 2 runs (4 atoms, 5 bands): 10 s (226 irreducible k-points) and 11 s (500 irreducible k-points) on 4 vCPUs (AMD EPYC).", "Together these used 4.5 vCPU-minutes."]}}